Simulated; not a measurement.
{"formula": "Hf6MnGe2", "space_group": "P-62m", "property": "magnetic ground state among collinear orders", "method": {"name": "r²SCAN", "program": "dft", "known_error": "On metals of V to Ni other than oxides and halides in our tests, it told rightly whether a magnet has a net moment or is an antiferromagnet in 82 of 96, made strong magnets' net moments 14% too large on average, and gave moments to 13 of 22 that have no magnetic order. Its competing phases and elements may have used any of our builds. Put on one zero, their energies agreed within 0.13 meV per atom in nine of ten, but about one magnetic run in fifty ended in another state."}, "notes": ["The moments are spins alone, and a site's is that within a sphere whose radius is about 0.4 of its atom's shortest bond.", "A label such as Hf1 counts that element's sites, in the structure's order.", "The values with spin–orbit coupling rest on a further run, with no atom moved and the spins started along c. All the others leave it out.", "The polarisation is averaged over about 0.1 eV.", "Moments that are too large can reverse the polarisation's sign, as they do in iron.", "In our tests r²SCAN made most magnetic metals' net moments too large, a few by over half. A weak moment can be several times too large, and even a large one may not be real."], "caution": "Some of these results are doubtful; see the notes after them.", "values": {"magnetic_order": "ferromagnetic", "kind_of_order_is_decided_in_this_method": true, "net_moment_μB_per_formula_unit": 2.58, "magnetisation_T": 0.17, "site_moments_μB": {"Hf1": 0.03, "Mn": 2.52}, "spin_polarisation_at_fermi_level_percent": 36, "with_spin_orbit": {"sizes_of_spin_moments_μB": {"Mn": 2.52}, "net_spin_moment_μB_per_formula_unit": 2.53}, "without_it_on_the_same_k_points": {"sizes_of_spin_moments_μB": {"Mn": 2.52}, "net_spin_moment_μB_per_formula_unit": 2.53}, "list_of_orders": [{"order": "parallel spins", "energy_meV_per_magnetic_atom": 0}, {"order": "spins opposed in none of the Mn–Mn pairs at 3.69 Å and 1/4 at 7.38 Å", "energy_meV_per_magnetic_atom": 14.4}, {"order": "spins opposed in none of the Mn–Mn pairs at 3.69 Å and half at 7.38 Å", "energy_meV_per_magnetic_atom": 28}, {"order": "spins opposed in half of the Mn–Mn pairs at 3.69 Å and 3/4 at 7.38 Å", "energy_meV_per_magnetic_atom": 84}, {"order": "spins opposed in all of the Mn–Mn pairs at 3.69 Å and half at 7.38 Å", "energy_meV_per_magnetic_atom": 131}]}, "structure": {"cell": {"a": 7.382, "c": 3.688}, "sites": [["Hf", "3f", 0.4056, 0, 0], ["Hf", "3g", 0.7508, 0, 0.5], ["Mn", "1a", 0, 0, 0], ["Ge", "2d", "1/3", "2/3", 0.5]], "relaxed_in": "r²SCAN", "starting_structure": "a calculated one from the Alexandria database"}, "ground_state": {"method": "r²SCAN", "program": "dft", "energy_above_hull_meV_per_atom": 63}, "notes_on_the_results": {"notes": ["By their coarse meshes of k-points, the list's energies can be several meV off.", "This is the lowest state found from 12 collinear starts. The list's distances and energies, per Mn, are from rougher runs with fewer k-points, on the structure relaxed from parallel spins. With the two compared states relaxed and with the full k-points, the best other state of short period (spins opposed in none of the pairs at 3.69 Å and half at 7.38 Å) lies 27 meV per Mn higher. An order that turns over less often, as with two layers up and two down, or unevenly, as with one spin in four, lies closer to parallel spins, at +12.6 meV per Mn with the full k-points, but isn't counted as the best other state. The list leaves out further states, from +99 up."]}}